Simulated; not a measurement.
{"formula": "C35H33NO4S", "space_group": "P1", "property": "relaxed structure and formation energy", "method": {"name": "r²SCAN+rVV10", "program": "dft", "known_error": "On molecular and organic crystals with hydrogen in our tests, none with a Hubbard U, it put 14 formation energies 0.1 eV per atom below their measured enthalpies, and made volumes 5% too small, on average. Its competing phases and elements may have used any of our builds. Put on one zero, their energies agreed within 0.13 meV per atom in nine of ten, but about one magnetic run in fifty ended in another state."}, "notes": ["The hull is built from a list of measured and predicted phases of these elements, in the same method. Most of those were relaxed by a learned potential and then loosely by DFT, which in a few left the potential's cell as it was.", "The formation energy leaves out zero-point energy, which matters with so much hydrogen.", "The cohesive energy is relative to free atoms, and not to free molecules.", "An organic compound can lie far above the hull and still keep, since its bonds change only over high barriers.", "The groups are judged by their atoms' distances, and leave out bonds to metals.", "A label such as C1 counts that element's sites, in the structure's order.", "The formation energy is relative to graphite, H₂ molecules, O₂ molecules, N₂ molecules and orthorhombic S₈.", "Our list of phases has no other structure of this formula, so none was compared.", "In a crystal of molecules, the gap in r²SCAN+rVV10 was typically 35 to 45% narrower than by G₀W₀ in our tests."], "values": {"formation_energy_eV_per_atom": -0.104, "energy_above_hull_meV_per_atom": 189, "cohesive_energy_eV_per_atom": 5.05, "band_gap_eV": 2.94, "gap_is_direct": false, "least_direct_gap_eV": 2.98, "density_g_per_cm3": 1.35, "volume_Å3_per_atom": 9.39, "magnetic_order": "none", "covalent_groups_of_non_metals_per_formula_unit": {"C35H33NO4S": 1}, "dimensions_of_bonding": 0, "is_polar": true, "nearest_neighbours_Å": {"C–H": 1.08, "C–O": 1.22, "C–C": 1.34, "O–S": 1.44, "C–N": 1.46}, "neighbours": {"C1 and C25": "1 O at 1.22 Å and 2 C at 1.48 to 1.51 Å", "C2, C3, C6, C12, C13, C15, C16, C17, C19, C20, C21, C22, C23, C26, C27, C28, C29, C32 and C35": "1 H at 1.08 to 1.09 Å and 2 C at 1.39 to 1.40 Å (C–C–C 119 to 121°)", "C4, C7, C14, C24 and C33": "3 C at 1.34 to 1.51 Å", "C5": "1 H at 1.10 Å and 3 C (1 at 1.51 and 2 at 1.53 Å)", "C8": "2 H at 1.08 and 1.09 Å (108° apart), 1 N at 1.46 Å and 1 C at 1.53 Å (N–C–C 114°)", "C9": "1 H at 1.09 Å, 1 N at 1.46 Å and 2 C at 1.51 and 1.55 Å", "C10 and C30": "3 H at 1.09 to 1.10 Å and 1 C at 1.50 Å", "C11 and C31": "2 H at 1.09 to 1.10 Å (105 to 107° apart) and 2 C at 1.50 to 1.55 Å (C–C–C 113 to 115°)", "C18": "2 C at 1.39 Å (121° apart) and 1 S at 1.76 Å", "C34": "3 C (1 at 1.34, 1 at 1.50 and 1 at 1.51 Å)", "H1, H2, H3, H4, H5, H6, H7, H8, H9, H10, H11, H12, H13, H14, H15, H16, H17, H18, H19, H20, H21, H22, H23, H24, H25, H26, H27, H28, H29, H30, H31, H32 and H33": "1 C at 1.08 to 1.10 Å", "O1 and O3": "1 C at 1.22 Å", "O2 and O4": "1 S at 1.44 Å", "N": "2 C at 1.46 Å (117° apart) and 1 S at 1.64 Å", "S": "2 O at 1.44 Å (120° apart), 1 N at 1.64 Å and 1 C at 1.76 Å"}, "lowest_mixture_of_other_formulas": [{"formula": "C", "share_of_atoms": 0.402}, {"formula": "CH4", "space_group": "I-43m", "share_of_atoms": 0.355, "formation_energy_eV_per_atom": -0.258, "structure_is_from": "the Materials Project"}, {"formula": "H2O", "space_group": "R-3", "share_of_atoms": 0.162, "formation_energy_eV_per_atom": -1.067, "structure_is_from": "the Materials Project"}, {"formula": "(NH4)2S", "space_group": "Fm-3m", "share_of_atoms": 0.056, "formation_energy_eV_per_atom": -0.377, "structure_is_from": "OQMD"}, {"formula": "(NH4)2S5", "space_group": "P2_1/c", "share_of_atoms": 0.025, "formation_energy_eV_per_atom": -0.3, "structure_is_from": "the Materials Project"}], "energy_above_that_mixture_meV_per_atom": 189}, "structure": {"cell": {"a": 8.299, "b": 9.986, "c": 10.176, "alpha": 93.6, "beta": 110.78, "gamma": 114.52}, "sites": [["C", "1a", 0, 0, 0], ["C", "1a", -0.0029, 0.7297, 0.3027], ["C", "1a", -0.0175, 0.5089, 0.727], ["C", "1a", 0.0145, 0.7778, 0.5519], ["C", "1a", 0.0342, 0.9246, 0.772], ["C", "1a", 0.0709, 0.4638, 0.9663], ["C", "1a", 0.1789, 0.5861, 0.7519], ["C", "1a", 0.2223, 0.9161, 0.8528], ["C", "1a", 0.2232, 0.8065, 0.627], ["C", "1a", 0.2242, 0.3817, 0.3281], ["C", "1a", 0.2399, 0.6589, 0.6415], ["C", "1a", 0.2665, 0.5376, 0.9914], ["C", "1a", 0.2887, 0.329, 0.5771], ["C", "1a", 0.2947, 0.3068, 0.4422], ["C", "1a", 0.3195, 0.5983, 0.8849], ["C", "1a", 0.3567, 0.2598, 0.6822], ["C", "1a", 0.3725, 0.2135, 0.4153], ["C", "1a", 0.4342, 0.1678, 0.6526], ["C", "1a", 0.444, 0.1454, 0.5197], ["C", "1a", 0.4346, 0.9124, 0.2337], ["C", "1a", 0.4804, 0.828, 0.33], ["C", "1a", 0.5783, 0.0538, 0.2418], ["C", "1a", 0.6503, 0.4613, 0.211], ["C", "1a", 0.6727, 0.8824, 0.4324], ["C", "1a", 0.7193, 0.7918, 0.5356], ["C", "1a", 0.7374, 0.5057, 0.1161], ["C", "1a", 0.7371, 0.5502, 0.3518], ["C", "1a", 0.7687, 0.1098, 0.3457], ["C", "1a", 0.8169, 0.0232, 0.4388], ["C", "1a", 0.8773, 0.9752, 0.0835], ["C", "1a", 0.9119, 0.8831, 0.8595], ["C", "1a", 0.9105, 0.6406, 0.1626], ["C", "1a", 0.9123, 0.6857, 0.4], ["C", "1a", 0.9291, 0.8286, 0.6178], ["C", "1a", 0.9294, 0.4497, 0.8337], ["H", "1a", 0.0273, 0.416, 0.0482], ["H", "1a", 0.0707, 0.0429, 0.7672], ["H", "1a", 0.1308, 0.8356, 0.3367], ["H", "1a", 0.1309, 0.4242, 0.3479], ["H", "1a", 0.1513, 0.581, 0.5336], ["H", "1a", 0.146, 0.3035, 0.2209], ["H", "1a", 0.1865, 0.8096, 0.8868], ["H", "1a", 0.2291, 0.4006, 0.6008], ["H", "1a", 0.2955, 0.853, 0.5569], ["H", "1a", 0.3174, 1.0096, 0.9487], ["H", "1a", 0.2867, 0.8687, 0.1521], ["H", "1a", 0.3485, 0.4794, 0.3265], ["H", "1a", 0.3509, 0.2785, 0.7863], ["H", "1a", 0.3784, 0.5482, 0.0936], ["H", "1a", 0.3761, 0.194, 0.3106], ["H", "1a", 0.391, 0.6865, 0.6672], ["H", "1a", 0.3693, 0.719, 0.3268], ["H", "1a", 0.4724, 0.6562, 0.9046], ["H", "1a", 0.5099, 0.0772, 0.5], ["H", "1a", 0.5139, 0.3571, 0.1748], ["H", "1a", 0.5429, 0.1204, 0.167], ["H", "1a", 0.6701, 0.5135, 0.4258], ["H", "1a", 0.6719, 0.4345, 0.0078], ["H", "1a", 0.7661, 0.8705, 0.7992], ["H", "1a", 0.7932, 0.037, 0.049], ["H", "1a", 0.7741, 0.8561, 0.0627], ["H", "1a", 0.7768, 0.3918, 0.8131], ["H", "1a", 0.8798, 0.2202, 0.3524], ["H", "1a", 0.8876, 0.7723, 0.8835], ["H", "1a", 0.8703, 0.4955, 0.6237], ["H", "1a", 0.9662, 0.0654, 0.5173], ["H", "1a", 0.9696, 0.022, 0.1993], ["H", "1a", 0.9791, 0.675, 0.0889], ["O", "1a", 0.1591, 0.1117, 0.0421], ["O", "1a", 0.5958, 0.1691, 0.9252], ["O", "1a", 0.5918, 0.6896, 0.5563], ["O", "1a", 0.6407, 0.0308, 0.739], ["N", "1a", 0.3306, 0.9189, 0.7664], ["S", "1a", 0.5191, 0.0755, 0.7821]], "relaxed_in": "r²SCAN+rVV10", "before_relaxation": {"source": "a measured one from the Crystallography Open Database", "space_group": "P1", "cell": {"a": 8.418, "b": 10.164, "c": 10.213, "alpha": 94.19, "beta": 110.3, "gamma": 113.93}, "sites": [["C", "1a", 0, 0, 0], ["C", "1a", 0.0005, 0.7231, 0.3061], ["C", "1a", 0.0007, 0.5031, 0.7246], ["C", "1a", 0.0197, 0.7754, 0.5557], ["C", "1a", 0.0378, 0.9253, 0.7731], ["C", "1a", 0.0852, 0.4517, 0.9581], ["C", "1a", 0.1922, 0.5902, 0.7535], ["C", "1a", 0.221, 0.9154, 0.8535], ["C", "1a", 0.2262, 0.8067, 0.6286], ["C", "1a", 0.2317, 0.3785, 0.3379], ["C", "1a", 0.2515, 0.6654, 0.6441], ["C", "1a", 0.2757, 0.5364, 0.9883], ["C", "1a", 0.2954, 0.3256, 0.585], ["C", "1a", 0.2996, 0.3025, 0.4498], ["C", "1a", 0.329, 0.6061, 0.8869], ["C", "1a", 0.36, 0.2559, 0.6881], ["C", "1a", 0.3723, 0.2082, 0.4207], ["C", "1a", 0.4319, 0.1623, 0.6562], ["C", "1a", 0.4402, 0.1388, 0.5231], ["C", "1a", 0.4503, 0.9094, 0.2376], ["C", "1a", 0.4965, 0.8266, 0.3326], ["C", "1a", 0.587, 0.0498, 0.2489], ["C", "1a", 0.667, 0.459, 0.2198], ["C", "1a", 0.6831, 0.883, 0.4375], ["C", "1a", 0.729, 0.7919, 0.5384], ["C", "1a", 0.7514, 0.5006, 0.1243], ["C", "1a", 0.751, 0.5487, 0.3589], ["C", "1a", 0.7706, 0.1078, 0.3556], ["C", "1a", 0.8193, 0.0225, 0.448], ["C", "1a", 0.8796, 0.9741, 0.0844], ["C", "1a", 0.9154, 0.8866, 0.8597], ["C", "1a", 0.9175, 0.6329, 0.1674], ["C", "1a", 0.9195, 0.6814, 0.4042], ["C", "1a", 0.9359, 0.8284, 0.6202], ["C", "1a", 0.9479, 0.4371, 0.8275], ["H", "1a", 0.0491, 0.4038, 0.0269], ["H", "1a", 0.0736, 0.0307, 0.7675], ["H", "1a", 0.1137, 0.8141, 0.3344], ["H", "1a", 0.1313, 0.3968, 0.35], ["H", "1a", 0.1768, 0.5928, 0.5489], ["H", "1a", 0.1808, 0.3148, 0.2415], ["H", "1a", 0.1885, 0.8221, 0.8859], ["H", "1a", 0.2474, 0.3903, 0.6069], ["H", "1a", 0.2881, 0.8513, 0.5642], ["H", "1a", 0.3031, 0.9994, 0.9405], ["H", "1a", 0.3245, 0.8698, 0.1645], ["H", "1a", 0.3387, 0.4733, 0.3493], ["H", "1a", 0.3551, 0.2719, 0.7791], ["H", "1a", 0.3708, 0.5473, 0.0784], ["H", "1a", 0.3757, 0.191, 0.3292], ["H", "1a", 0.3876, 0.6923, 0.6707], ["H", "1a", 0.4016, 0.7317, 0.3263], ["H", "1a", 0.4604, 0.6652, 0.9093], ["H", "1a", 0.4915, 0.0761, 0.5024], ["H", "1a", 0.5518, 0.3692, 0.1902], ["H", "1a", 0.5548, 0.1061, 0.1835], ["H", "1a", 0.6928, 0.5191, 0.4237], ["H", "1a", 0.6954, 0.4387, 0.0299], ["H", "1a", 0.7881, 0.8767, 0.7998], ["H", "1a", 0.7921, 0.017, 0.0499], ["H", "1a", 0.806, 0.867, 0.0714], ["H", "1a", 0.8166, 0.3818, 0.8077], ["H", "1a", 0.8631, 0.2054, 0.3659], ["H", "1a", 0.8971, 0.7891, 0.8803], ["H", "1a", 0.9049, 0.4886, 0.6334], ["H", "1a", 0.9466, 0.0604, 0.5183], ["H", "1a", 0.9623, 0.0213, 0.1869], ["H", "1a", 0.975, 0.6622, 0.1022], ["O", "1a", 0.1556, 0.1084, 0.0426], ["O", "1a", 0.5868, 0.1616, 0.9255], ["O", "1a", 0.604, 0.6904, 0.556], ["O", "1a", 0.6321, 0.0257, 0.7405], ["N", "1a", 0.3287, 0.9186, 0.767], ["S", "1a", 0.5126, 0.07, 0.7835]]}}, "measured": ["Measured at 103 K: a = 8.418 Å, b = 10.164 Å, c = 10.213 Å, α = 94.19°, β = 110.30° and γ = 113.93° (Journal of Organic Chemistry, 2013; COD 4028109). The relaxed volume is 4.2% smaller. In the measured cell, the relaxed fractional coordinates put every atom but H within 0.22 Å of its measured place, and every H within 0.36 Å. A measured place of H is often rough, above all where it was found with X-rays, which hardly see H and put it too near the atom that it is bonded to."], "notes_on_the_results": {"notes": ["DFT reaches this structure both by itself and after a learned potential has taken the relaxation's first steps. No distortion of lower symmetry was looked for, except any that an order of spins or orbitals brings, so the crystal may be unstable against one.", "The strongest bonds, judged by their lengths, form separate C₃₅H₃₃O₄NS groups, and the shortest contact between those is H–H at 2.16 Å. Between atoms other than H it is C–O at 3.13 Å.", "No moments survive from a start with parallel spins.", "The band gap is indirect, from the zone-boundary point k = (0.5, −0.5, 0) to the zone-boundary point k = (0, 0.5, 0). The least direct gap lies at a point near k = (−0.42, 0.49, 0.27). Here k is in the reciprocal axes of the conventional cell."]}, "run_times": {"relaxation_and_ground_state": ["The learned potential PET-MAD, first guess at the structure, which DFT may not use (74 atoms): 73 s on 4 vCPUs (Intel Xeon).", "r²SCAN+rVV10 single point, 2 runs (74 atoms, 18 k-points, spin-polarised): 27 s each on 16 vCPUs (AMD EPYC).", "r²SCAN+rVV10 relaxation, 4 runs (74 atoms): from 28 s (18 k-points, 2 steps) to 87 s (18 k-points, 14 steps) on 16 vCPUs, summing to 4.2 min.", "r²SCAN+rVV10 single point with band energies, 3 runs (74 atoms, 18 k-points): from 35 s (bands at 70 k-points) to 49 s (bands at 55 k-points) on 16 vCPUs, summing to 2.1 min.", "Together these used 2.0 vCPU-hours."]}}